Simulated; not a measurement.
{"formula": "Mn5SiB2", "space_group": "I4/mcm", "property": "dilute substitutional solute", "of": {"solute": "Al"}, "method": {"name": "r²SCAN supercell, relaxed in a fixed cell and corrected for its strain", "program": "dft", "known_error": "In pure non-magnetic metals, plain r²SCAN missed 22 measured heats of solution by 0.13 eV on average and up to 0.5, 32 changes of volume by 0.6 Å³ and up to 3.8, with transition metals' the worst, and 18 bindings with a vacancy by 0.07 eV and up to 0.2, and all three heats at saturation were 0.3 to 0.7 eV too high; no compound was checked; no magnet was checked in this functional."}, "notes": ["One atom of Al took the place of one of Si or Mn or B in a ferromagnetic supercell of 80 atoms that repeats every 10.2 Å, and the atoms were relaxed in the fixed cell. Each of four unlike sites was calculated.", "An element's sites are numbered in the order in which the structure lists them.", "The remaining notes are on the crystal's structure and ground state.", "r²SCAN can give a metal moments that are too large, or that the real one lacks, and can choose the wrong order."], "values": {"replaces": "Si", "heat_of_solution_from_its_element_eV": 0.1, "chemical_potential_of_the_replaced_atom_for_that_heat_from_its_element_eV": -1.13, "heat_of_solution_at_saturation_eV": 0.85, "change_of_volume_Å3_per_solute_atom": 3.9, "solute_moment_μB": -0.1}, "structure": {"cell": {"a": 5.585, "c": 10.398}, "sites": [["Mn", "4c", 0, 0, 0], ["Mn", "16l", 0.1698, 0.6698, 0.1363], ["Si", "4a", 0, 0, 0.25], ["B", "8h", 0.3816, 0.8816, 0]], "relaxed_in": "r²SCAN", "starting_structure": "a calculated one from the Materials Project"}, "ground_state": {"method": "r²SCAN", "program": "dft", "energy_above_hull_meV_per_atom": 28, "magnetic_order": "ferromagnetic"}, "notes_on_the_results": {"notes": ["Its heat of solution on Si is 0.10 eV, counted from fcc Al (space group Fm-3m). By these energies the host lies above a mixture of other phases, and so can't grow in equilibrium. The conditions that those would set stand in for its growth, and of them the one that favours the solute most is taken, with a chemical potential, counted from the element at 0 K, of −1.13 eV for Si, in equilibrium with elemental Mn and solid Mn₃Si from our own calculations. The heat would be 0.30 eV on Mn1, 0.75 eV on Mn2 and 1.40 eV on B, in the growth that favours each. So those differences needn't be site preferences. The Al prefers the site of Si to that of Mn1 by 0.29 eV where the host is grown poorest in Si or B, and the site of Mn1 to that of Si by 0.09 eV where it is poorest in Mn. At saturation the heat on Si is 0.85 eV, with chemical potentials, counted from the elements at 0 K, of −0.60 eV for Al and −0.99 eV for Si, in equilibrium with solid Mn₃Si from our own calculations and solid Mn₃Al from our own calculations. That heat depends on how stable solid Mn₃Si and solid Mn₃Al really are, for which only a predicted structure was used. The higher the heat at saturation, the less dissolves. The host lies 28 meV per atom above its competing phases of other formulas, and is taken as level with them for the chemical potentials, which is a convention: setting them by the host and some of those phases could move a heat by many times that much.", "With the Al on Si, relaxing moves the nearest atoms: 10 Mn by 0.03 Å outwards on average. The Al stays on the site, and as nearest neighbours has 10 Mn at 2.42 to 2.61 Å. By the cell's stress and the host's bulk modulus, each atom of Al would swell the crystal by 3.9 Å³, or 39% of a mean atom's volume. The Al has a moment of 0.13 μB, against the host's. It changes the crystal's net moment by −0.76 μB.", "On Mn1 the Al would change the volume by +3.8 Å³, has next to no moment, and has 4 B at 2.28 Å, 8 Mn at 2.53 Å and 2 Si at 2.68 Å. On Mn2 it would change the volume by +1.2 Å³, has next to no moment, and has 3 B at 2.23 to 2.34 Å, 2 Si at 2.44 Å and 4 Mn at 2.57 to 2.62 Å. On B it would change the volume by +11.9 Å³, has next to no moment, and has 1 B at 2.14 Å and 8 Mn at 2.28 to 2.36 Å.", "No site between the atoms was calculated. Each cell was relaxed again after the Al had been pushed 0.3 Å off its place, so that no symmetry could hold it. That gained no more than 0.02 eV. A lower form may still have been missed. Zero-point motion and the entropy of vibrations are left out."]}, "run_times": {"this_property": ["Choice of a supercell: 2 s on 16 vCPUs (AMD EPYC).", "r²SCAN single point (16 atoms, 960 k-points, spin-polarised): 2.5 min on 16 vCPUs (AMD EPYC).", "r²SCAN single point, 6 runs (spin-polarised): from 2.1 min (16 atoms, 960 k-points) to 19 min (80 atoms, 192 k-points) on 16 vCPUs (AMD EPYC), summing to 41 min.", "r²SCAN relaxation in a fixed cell, 12 runs (80 atoms, 3×3×3 k-mesh, spin-polarised): from 68 s (4 steps) to 5.9 min (5 steps) on 16 vCPUs (AMD EPYC), summing to 44 min.", "Together these used 23 vCPU-hours.", "Its runs, timed or not, include those on the perfect crystal, but not any shared ones behind its elements' energies and its competing phases."]}}